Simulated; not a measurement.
{"formula": "Sc4Ta2In3C3", "space_group": "C2/c", "property": "orbital make-up of the electronic states", "method": {"name": "r²SCAN, with Löwdin's projections of the states", "program": "our DFT code", "known_error": "In our tests on 61 crystals, our DFT code and VASP agreed within 0.05 eV on a centre and 1 point on a share nine times in ten, but another choice of orbitals often changes a share by 10 to 60% of itself, and typically moves a centre by 0.1 eV, or by 0.3 for an early metal's d and 0.7 for a metal's p."}, "notes": ["Our DFT code projects the states on free atoms' orbitals, made orthogonal by Löwdin's method, and our own script averages over energy, so counts and shares are approximate.", "A shell's centre is the mean energy of the middle 80% of its filled states, over all its element's atoms, and its marks are the means around their 10% and 90% points. Its count includes its share of the bonds, so a formally empty shell has one too.", "Energies are from the Fermi level, and states are counted down to −17 eV. A shell may have gaps between its marks, so its centre is a mean and needn't be a level. Weight in a distant band can pull a mark far out, and the centre too.", "Densities of states are of both spins, and are converged to about 5%, except beside narrow peaks and in dips. Those at the Fermi level are averaged over about 0.1 eV, so beside a steep edge they take in its tail.", "The rest of the states lies in shells that aren't named, such as most elements' outer s, or in no orbital, as between the atoms. Most metals' empty p shells aren't projected on, so their neighbours' counts and shares take in part of that weight.", "The d shell of Sc is wide enough to take in part of the neighbours' states, so its weight in the filled states and at the Fermi level can be too high.", "These states are calculated without spin–orbit coupling, which would split In 5p and Ta 5d."], "values": {"filled_shells": {"Sc 3d": {"electrons_per_atom": 1.8, "centre_eV": -2.14, "lower_mark_eV": null, "upper_mark_eV": -0.3}, "Ta 5d": {"electrons_per_atom": 3.8, "centre_eV": -2.85, "lower_mark_eV": null, "upper_mark_eV": -0.6}, "In 5s": {"electrons_per_atom": 1.2, "centre_eV": -5.3, "lower_mark_eV": -8.1, "upper_mark_eV": -2.0}, "In 5p": {"electrons_per_atom": 2.3, "centre_eV": -2.46, "lower_mark_eV": null, "upper_mark_eV": -0.7}, "C 2p": {"electrons_per_atom": 3.4, "centre_eV": -3.27, "lower_mark_eV": -4.7, "upper_mark_eV": -1.9}}, "states_at_the_fermi_level_per_eV_per_atom": 0.47, "mean_states_per_eV_per_atom_in_ranges_from_the_fermi_level": {"−1.5 to 0 eV": 0.54, "−0.3 to 0 eV": 0.4, "0 to 0.3 eV": 0.4, "0 to 1.5 eV": 0.36}, "shares_at_the_fermi_level_percent": {"Sc 3d": 45, "Ta 5d": 27, "In 5p": 16, "C 2p": 6, "In 5s": 3, "the rest": 4}, "states_at_the_fermi_level_per_eV_per_atom_of_its_element": {"Sc 3d": 0.63, "Ta 5d": 0.75, "In 5s": 0.052, "In 5p": 0.31, "C 2p": 0.11}}, "structure": {"cell": {"a": 9.867, "b": 5.708, "c": 15.086, "beta": 103.02}, "sites": [["Sc", "8f", 0.1125, 0.0724, 0.0853], ["Sc", "8f", 0.2153, 0.0899, 0.4147], ["Ta", "8f", 0.0632, 0.4118, 0.9263], ["In", "4e", 0, 0.8919, 0.25], ["In", "8f", 0.1536, 0.4298, 0.2477], ["C", "4c", 0.25, 0.25, 0], ["C", "8f", 0.0776, 0.2672, 0.5]], "relaxed_in": "r²SCAN", "starting_structure": "a calculated one from the Open Quantum Materials Database"}, "ground_state": {"method": "r²SCAN", "program": "our DFT code", "energy_above_hull_meV_per_atom": 19, "magnetic_order": "none"}, "notes_on_the_results": {"notes": ["Part of Sc 3d lies far down, among the s bands, which pull its lower mark down to −6.9 eV, so that isn't given as a value.", "Part of Ta 5d lies far down, among the s bands, which pull its lower mark down to −7.6 eV, so that isn't given as a value.", "Part of In 5p lies far down, among the s bands, which pull its lower mark down to −6.6 eV, so that isn't given as a value.", "Within 1.5 eV of the Fermi level the density of states, per eV and atom and averaged over about 0.1 eV, is highest (0.87) at −0.85 eV. It stays above half of that from −1.33 to −0.63 eV. Within 1.5 eV of the Fermi level it is lowest (0.29) at +0.70 eV."]}, "run_times": {"this_property": ["Our DFT code, r²SCAN single point with density of states (24 atoms, 8×8×8 k-mesh, 14×14×14 k-mesh for the density of states): 9.2 min on 16 vCPUs (Intel Xeon)."]}}